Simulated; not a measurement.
{"formula": "MgFeP", "space_group": "P4/nmm", "property": "electric field gradients and quadrupole couplings", "method": {"name": "r²SCAN", "program": "dft", "known_error": "These runs use the DFT code's usual PAW data, as the ground state did."}, "notes": ["The gradients are for atoms at rest. Vzz is the tensor's principal value of largest size. A coupling is the size of eQVzz/h, for the isotope's tabulated quadrupole moment Q (Stone, IAEA, INDC(NDS)-0833, 2021).", "The gradients are those of the magnetic state, whose order, uneven filling of the orbitals or slight distortion can give a site a gradient or an asymmetry that the structure's symmetry forbids. Where it makes a site's atoms differ, the largest is given. An NQR line leaves out the hyperfine field of that order, which would split it.", "The remaining notes are on the crystal's structure and ground state.", "r²SCAN puts the magnetic metals Cr, Fe and Co too low in energy beside many of their compounds, so one that has been made can seem unstable, most of all where that element is among its competing phases.", "In square sheets of Fe in tetrahedra, r²SCAN gives moments that are too large, and often a gap. Real crystals with such sheets are mostly metals, with smaller moments or, as in FeSe and LiFeAs, no magnetic order.", "r²SCAN can give a metal moments that are too large, or that the real one lacks, and can choose the wrong order."], "caution": "Some of these results are doubtful; see the notes after them.", "structure": {"origin_choice": 2, "cell": {"a": 3.731, "c": 6.369}, "sites": [["Mg", "2c", 0.25, 0.25, 0.34], ["Fe", "2a", 0.75, 0.25, 0], ["P", "2c", 0.25, 0.25, 0.7498]], "relaxed_in": "r²SCAN", "starting_structure": "a calculated one from the Open Quantum Materials Database"}, "values": {"sites": {"Mg": {"Vzz_1e21_V_per_m2": -1.12, "asymmetry": 0.0, "Vzz_axis": "along c (towards a neighbouring P)", "isotope": "25Mg", "quadrupole_coupling_size_MHz": 5.4, "highest_NQR_line_MHz": 1.62}, "Fe": {"Vzz_1e21_V_per_m2": -0.93, "asymmetry": 0.0}, "P": {"Vzz_1e21_V_per_m2": 0.53, "asymmetry": 0.0}}}, "ground_state": {"method": "r²SCAN", "program": "dft", "energy_above_hull_meV_per_atom": 47, "magnetic_order": "antiferromagnetic"}, "notes_on_the_results": {"notes": ["At Fe and P, a coarser mesh of k-points may change the gradient by up to a quarter, or by 0.04 × 10²¹ V/m² where it is small."]}, "run_times": {"this_property": ["r²SCAN single point with electric field gradients (12 atoms, 1,152 k-points, spin-polarised): 88 s on 4 vCPUs (Intel Xeon).", "r²SCAN single point with electric field gradients on a coarser k-mesh as a check (12 atoms, 484 k-points, spin-polarised): 39 s on 4 vCPUs (Intel Xeon).", "Together these used 8.5 vCPU-minutes."]}}